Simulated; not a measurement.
{"formula": "SrSbS2F", "space_group": "P-1", "property": "point defect", "of": {"defect": "F vacancy", "site": ["F", "2i", 0.0001, 0.2489, 0.9993]}, "method": {"name": "r²SCAN+rVV10 supercell at one k-point, searched from several starting structures in PBEsol, corrected for its size, and set against HSE06's band edges", "program": "VASP 6.6.1, with our DFT code for the band edges and the permittivity, and pydefect 0.10.1 for the correction", "known_error": "Seven anion vacancies' levels were 0.6 eV from measured ones on average; formation energies were 0.5 eV off for Schottky and Frenkel pairs, nearly all in halides, and a like calculation of neutral oxygen vacancies was 0.8 eV off."}, "notes": ["The remaining notes are on the crystal's structure and ground state.", "The gap in r²SCAN+rVV10 is typically 20 to 30% too narrow, by our tests."], "caution": "Some of these results are doubtful; see the notes after them.", "values": {"host_band_gap_eV": 2.06, "stable_charges": [1, 0], "transition_levels": [{"charges": "+1/0", "above_valence_band_eV": 2.02, "below_conduction_band_eV": 0.04, "kind": "shallow donor"}], "formation_energy_with_fermi_level_at_valence_band_top_eV": {"+1": -0.89, "0": 1.13}, "formation_energy_with_fermi_level_in_mid_gap_eV": 0.14, "growth_for_these_energies": {"favours_the_defect": "most", "chemical_potentials_from_elements_at_0_K_eV": {"F": -4.4}, "in_equilibrium_with": ["elemental Sb", "solid SrS from the Materials Project", "solid Sr₃Sb₄S₉ from the Materials Project"]}, "opposite_growth": {"chemical_potentials_from_elements_at_0_K_eV": {"F": -3.65}, "in_equilibrium_with": ["elemental S", "solid SrF₂ from the Materials Project", "solid Sb₂S₃ from the Materials Project"], "adds_to_formation_energy_eV": 0.75}}, "structure": {"cell": {"a": 5.785, "b": 5.857, "c": 13.34, "alpha": 85.58, "beta": 86.12, "gamma": 89.84}, "sites": [["Sr", "2i", 0.2318, 0.4792, 0.106], ["Sr", "2i", 0.2682, 0.0162, 0.8939], ["Sb", "2i", 0.2295, 0.9635, 0.3688], ["Sb", "2i", 0.2735, 0.5975, 0.6318], ["S", "2i", 0.1599, 0.3813, 0.3772], ["S", "2i", 0.2186, 0.9615, 0.1909], ["S", "2i", 0.2809, 0.5278, 0.8093], ["S", "2i", 0.335, 0.0203, 0.6291], ["F", "2i", 0.0001, 0.2489, 0.9993], ["F", "2i", 0.5, 0.2516, 0.9992]], "relaxed_in": "r²SCAN+rVV10", "starting_structure": "a calculated one from the Open Quantum Materials Database"}, "ground_state": {"method": "r²SCAN+rVV10", "program": "our DFT code", "energy_above_hull_meV_per_atom": 0, "magnetic_order": "none"}, "notes_on_the_results": {"notes": ["Charges from +1 to −1 were calculated, in a supercell of 80 atoms whose images lie 11.7 Å apart. There, at one mean-value k-point, away from Γ, VASP relaxed six defect structures with PBEsol, and then, with r²SCAN+rVV10, the best at each charge that the defect held. A relaxation stops, often at its first step in the second functional, once it is predicted to gain under 4 meV more in the first or 8 meV in the second, and that gain is counted. One that runs out of steps may have up to 50 meV left. The size correction (after Kumagai and Oba) uses a static permittivity of 10.0 to 14.3 by axis. Of two sites it is on the one that is lowest at a charge of +1, by 0.00 eV in PBEsol. Its other charges were started only there, and on another site its levels may differ.", "Aligned by the mean electrostatic potential, HSE06's valence-band top lies 0.31 eV below r²SCAN+rVV10's, and its conduction-band bottom 0.16 eV above r²SCAN+rVV10's, whose gap is 1.59 eV with the supercell's settings. These values leave out spin–orbit coupling, which hardly changes the ground state's gap. Unless it is said below, a deep level stays put while those edges move, so its depth changes by that edge's shift.", "The level (+1/0) is shallow: no deeper state of its electron was found by a search that began in PBEsol, and a hydrogen-like model with a calculated band mass of 0.4 free-electron masses binds it by roughly 0.038 eV.", "At a charge of +1, its 4 nearest Sr (at first 2.49 Å away) move about 0.2 Å outwards, and its 4 nearest F (at first 2.89 to 2.94 Å away) move about 0.15 Å inwards.", "F₂ is taken as no richer than at 1000 K and 1 bar, and all else is at 0 K. With the Fermi level less than 0.89 eV above the valence-band top its energy is below zero, so it would form until it had pushed the Fermi level back."]}, "run_times": {"this_property": ["Our DFT code, r²SCAN single point (20 atoms, 24 k-points): 19 s on 4 vCPUs (AMD EPYC).", "Our DFT code, r²SCAN single point (20 atoms, 100 k-points): 16 s on 16 vCPUs (AMD EPYC).", "Our DFT code, r²SCAN single point with band energies, 3 runs (20 atoms, 24 k-points): from 8 s (bands at 15 k-points) to 13 s (bands at 70 k-points) on 16 vCPUs (AMD EPYC), summing to 33 s.", "Our DFT code, HSE06 single point with band energies (20 atoms, 24 k-points, bands at 3 k-points): 2.0 min on 32 vCPUs (Intel Xeon).", "Our DFT code, r²SCAN single point with band energies (20 atoms, 50 k-points, bands at 4 k-points): 13 s on 16 vCPUs (Intel Xeon).", "Our DFT code, r²SCAN DFPT Γ-point phonons, permittivity and Born charges with their ground state (20 atoms, 36 k-points, further k-points of its own for the field's response): 4.0 min on 16 vCPUs (Intel Xeon).", "pydefect, finite-size charge corrections, 5 runs: 1 to 3 s each on 4 vCPUs, summing to 11 s.", "Its runs, timed or not, include those on the perfect crystal, and any on an element, but not those behind its hull of competing phases."]}}